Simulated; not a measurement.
{"formula": "Sr2AlSbO6", "space_group": "Fm-3m", "property": "Raman spectrum", "method": {"name": "harmonic modes at Γ, from force constants, Born charges and Raman tensors by perturbation theory in r²SCAN, with Placzek's formula for a powder's areas at 532 nm and 300 K, off resonance", "program": "The DFT code, with our own scripts for the modes, their symmetries and their areas", "known_error": "In our tests on 40 insulators, half of 110 measured Raman lines were met within 1.4%, and nine in ten within 7%; none of those crystals had an imaginary mode at Γ."}, "notes": ["Strongest means of largest area. Widths aren't calculated, and a narrow line may stand taller.", "Only a few kinds of bond are examined in naming a mode's motion, so it may also stretch others.", "The values leave out spin–orbit coupling.", "The remaining notes are on the crystal's structure and ground state.", "The gap in r²SCAN is typically 20 to 30% too narrow, by our tests."], "caution": "Some of these results are doubtful; see the notes after them.", "structure": {"cell": {"a": 7.771}, "sites": [["Sr", "8c", 0.25, 0.25, 0.25], ["Al", "4a", 0, 0, 0], ["Sb", "4b", 0.5, 0.5, 0.5], ["O", "24e", 0.2464, 0, 0]], "relaxed_in": "r²SCAN", "starting_structure": "a calculated one from the Open Quantum Materials Database"}, "values": {"lines_allowed_by_symmetry": 4, "strongest_line_cm-1": null, "strongest_line_percent_of_area": null, "strongest_line_efficiency_1e-9_per_cm_per_sr": null, "total_efficiency_1e-9_per_cm_per_sr": null, "lines": [{"frequency_cm-1": 146, "symmetry": "T2g", "area_percent_of_strongest": null, "kinetic_energy_and_motion": "Sr 100%"}, {"frequency_cm-1": 427, "symmetry": "T2g", "area_percent_of_strongest": null, "kinetic_energy_and_motion": "O 100%"}, {"frequency_cm-1": 537, "symmetry": "Eg", "area_percent_of_strongest": null, "kinetic_energy_and_motion": "O 100%; stretches Sb–O and Al–O"}, {"frequency_cm-1": 822, "symmetry": "A1g", "area_percent_of_strongest": null, "kinetic_energy_and_motion": "O 100%; stretches Sb–O and Al–O"}], "optical_modes_by_where_symmetry_allows_them": {"Raman": "A1g + Eg + 2T2g", "infrared": "4T1u", "neither Raman nor infrared": "T1g + T2u"}, "mean_electronic_permittivity": 3.64}, "ground_state": {"method": "r²SCAN", "program": "dft", "energy_above_hull_meV_per_atom": 0, "magnetic_order": "none"}, "notes_on_the_results": {"notes": ["By the unsettled areas, the line of largest area, at 822 cm⁻¹ and of symmetry A1g, has an efficiency of 140 × 10⁻⁹ per cm and steradian, and 62% of the area of all the lines. Together, they have 228 × 10⁻⁹ per cm and steradian.", "No strongest line or area counts as a value, since the structure is unstable as calculated.", "In the vibration at 822 cm⁻¹, with the largest move of an atom taken as 0.1 Å, the first-order changes of length include +0.10 Å for Al–O (1.91 Å long) and −0.10 Å for Sb–O (1.97 Å long).", "An imaginary frequency means that in r²SCAN the crystal would distort along that vibration. Moving the atoms along the vibration at 51i cm⁻¹ would lower the space group to I4/m, R-3 or C2/m, or further, depending on how its components are combined.", "An imaginary mode, T1g at 51i cm⁻¹, isn't Raman-active, and so isn't among the lines.", "Its harmonic spectrum, by frozen waves, has a mode of 51i cm⁻¹ at Γ, so the crystal may distort at 0 K, and all of this is for the undistorted structure."]}, "run_times": {"this_property": ["r²SCAN DFPT Γ-point phonons, permittivity and Born charges with their ground state (10 atoms, 5×5×5 k-mesh, further k-points of its own for the field's response): 13 s on 16 vCPUs (AMD EPYC).", "r²SCAN DFPT Raman tensors and χ⁽²⁾ with their ground state (10 atoms, 3×3×3 k-mesh, 5×5×5 k-mesh for the density and further k-points of its own for the field's response): 20 s on 16 vCPUs (AMD EPYC).", "Together these used 8.8 vCPU-minutes."]}}